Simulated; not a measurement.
{"formula": "ZnSnP2", "space_group": "I-42d", "property": "the elastic constants, and the bulk, shear and Young's moduli", "method": {"name": "small strains, starting from the crystal as relaxed in revPBE+D3", "program": "our DFT code", "run_in": "revPBE+D3", "as_run": ["Our DFT code strained the relaxed crystal, in revPBE+D3."], "in_general": "The cell is strained slightly along each independent direction, its atoms are relaxed, and the elastic constants are read from the stresses, in the ground state's own method and magnetic order. The moduli are Hill's means for a dense polycrystal at 0 K. They say how a perfect crystal gives at first, and nothing of when it yields or breaks. Our DFT code, VASP or ABINIT gives the forces and stresses, and our own scripts fit the constants to them. Outside our DFT code they also relax the atoms, and they correct VASP's stress for its cutoff."}, "notes": ["Our DFT code strained the relaxed crystal, in revPBE+D3."], "values": {"bulk_modulus_in_GPa": 75, "shear_modulus_in_GPa": 40, "Young's_modulus_in_GPa": 101}, "structure": {"cell": {"a": 5.598, "c": 11.234}, "sites": [["Zn", "4a", 0, 0, 0], ["Sn", "4b", 0, 0, 0.5], ["P", "8d", 0.226, 0.25, 0.125]], "relaxed_in": "revPBE+D3", "starting_structure": "a calculated one from the Materials Project"}, "notes_on_the_results": {"notes": ["Elastic constants in GPa (atoms relaxed under strains of about 1%, x along a and y in the plane of a and b): C₁₁ = 108, C₁₂ = 57.8, C₁₃ = 57.5, C₃₃ = 110, C₄₄ = 53.6, C₆₆ = 53.5.", "A polycrystal, by Hill's mean: bulk modulus 74.6 GPa, shear modulus 39.8 GPa, Young's modulus 101 GPa, Poisson's ratio 0.27."]}, "run_times": {"this_calculation": ["Our DFT code, revPBE+D3 relaxation in a fixed cell for the elastic constants, 4 runs (8 atoms, 147 k-points, 5 steps): 23 to 69 s each on 4 vCPUs, summing to 2.5 min."]}}